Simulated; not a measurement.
{"formula": "Cs3HTe", "space_group": "Pm-3m", "property": "band gap", "method": {"name": "HSE06, without phonons or spin–orbit coupling, but for the values that name the coupling", "program": "dft", "known_error": "In our tests on 150 semiconductors to which it gave 1 to 4 eV, HSE06 missed the measured gap by 0.3 eV on average, and was up to about 1 eV too narrow in ionic ones."}, "notes": ["The change that spin–orbit coupling makes to the gap is from HSE06 made self-consistent with it.", "In our tests on 16 gaps under 4 eV, HSE06 with the coupling was 0.2 eV narrower than measured on average, and it can be 1 eV narrower in an ionic crystal."], "values": {"band_gap_eV": 3.18, "gap_type": "direct", "valence_top_at": "Γ", "conduction_bottom_at": "Γ", "least_direct_gap_eV": 3.18, "band_gap_with_spin_orbit_eV": 2.94, "least_direct_gap_with_spin_orbit_eV": 2.94}, "structure": {"cell": {"a": 5.815}, "sites": [["Cs", "3c", 0, 0.5, 0.5], ["H", "1b", 0.5, 0.5, 0.5], ["Te", "1a", 0, 0, 0]], "relaxed_in": "r²SCAN+rVV10", "starting_structure": "a calculated one from the Open Quantum Materials Database"}, "ground_state": {"method": "r²SCAN+rVV10", "program": "dft", "energy_above_hull_meV_per_atom": 12, "band_gap_eV": 2.73, "band_gap_with_spin_orbit_eV": 2.55, "magnetic_order": "none"}, "notes_on_the_results": {"notes": ["The remaining notes are on the crystal's structure and ground state.", "The crystal's relaxation began in space group Pnma with 20 atoms in the primitive cell, and ended within 0.03 Å of the higher symmetry of space group Pm-3m.", "The crystal lies 12 meV per atom above another structure of this formula, one from Alexandria in space group P6_3/mmc."]}, "run_times": {"this_property": ["HSE06 single point with band energies (5 atoms, 54 k-points, bands at 1 k-point): 12 s on 16 vCPUs (Intel Xeon).", "HSE06 single point (5 atoms, 3×3×3 k-mesh): 12 s on 16 vCPUs (Intel Xeon).", "HSE06+SOC single point (5 atoms, 3×3×3 k-mesh): 20 s on 16 vCPUs (Intel Xeon).", "Together these used 12 vCPU-minutes."]}}